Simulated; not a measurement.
{"fragment": "O", "formula": "O", "covered_by": "(Cp)*, 3 in the cell, or 1.7 a nm²", "abbreviations": {"Cp": "cyclopentadienyl, C5H5"}, "face": "Rh(211)", "about": "Part of a network of reactions for the thermal atomic layer deposition of Rh on itself. The slab was cut from the crystal at rev-vdW-DF2's lattice (a = 3.811 Å), and is 8.4 Å thick, with its lowest 50% of atoms held. It has (111) terraces three atoms wide, between (100) steps. In rev-vdW-DF2's tests of this slab with Cl, CO and an adatom, a finer k-mesh than the energies' moved an energy of adsorption by up to 0.02 eV (1.3%), a wider cell (where the site was the same) by 0.006 eV (0.4%), and more held layers by 0.03 eV (1.7%), where the percentages are of those energies' mean size. The clean slab has no moment in rev-vdW-DF2, but r²SCAN+rVV10 has a magnetic state that is 2 meV an atom lower, which isn't used.", "method": "Plane-wave PAW DFT in our DFT code. rev-vdW-DF2 made the structures and vibrations, from starts that learned potentials proposed, and r²SCAN+rVV10, optB88-vdW and RPBE are single points on those structures. optB88-vdW is close kin to rev-vdW-DF2, so their agreement shows little. RPBE has no dispersion, so it binds large fragments too weakly, to the slab and to each other. A star marks what is adsorbed. Energies are electronic, with no zero-point energy unless they say so. PET-MAD ran with D3 dispersion. The slab is Rh120, with its lowest 60 atoms held, in a cell of 1.78 nm² by 25 Å, with a dipole correction. Its k-mesh is 2×2 shifted for structures and 2×2 shifted for energies, which are extrapolated from a Gaussian smearing of 0.2 eV. Each energy had a search for lower electronic states. rev-vdW-DF2's also tested for a magnet, and the other methods have spin only where it found one. In a bond or a structure the slab's atoms are marked (s) and the layer's (l), and z is from the slab's highest atom under the layer alone. Atoms count as bonded within 1.22 times the sum of their covalent radii plus 0.1 Å, and hollows of different stacking aren't told apart. Wavenumbers are with the slab held still, so by the reduced mass the stretch of a bond to one of its atoms is too low, by up to about half where that atom is much the lighter. The layer is held still too, so the stretch of a heavy atom's bond to one of its light atoms can be several times too low. The layer's copies are spectators, and whatever the equation names is added to them. Every structure has that same count, which stay whole on the slab but are arranged anew, and its energy is taken against the layer alone, as its own search arranged it, which needn't be the lowest way. What is added can squeeze the spectators into the rest of a small cell, which can cost more than on a wide face at this coverage. Only a metal atom that is added, bare or in a complex, may bond to spectators, and not if one of its ligands is their like. Any other bond to one counts as another species, and so as another step. Whether such a layer would form, or last at a process's temperature, isn't tested here.", "the_layer_alone_in_rev-vdW-DF2": {"copies_by_their_bonds": {"C to 1 Rh (×5)": 3}}, "known_errors": ["Against 9 binding energies of H, O and small molecules on Ru, Rh and Ir, derived from measurements, the mean absolute error was 0.33 eV (29% of the mean size) in rev-vdW-DF2, 0.49 (43%) in r²SCAN+rVV10, 0.33 (29%) in optB88-vdW and 0.29 (25%) in RPBE. In rev-vdW-DF2, all of them were too strong. RPBE's error is mostly that of NH₃ and two alkanes, which it binds too weakly or not at all. In rev-vdW-DF2, 7 differences between them of over 0.2 eV (0.61 on average) were 25% off, and 100% had the right sign. So rev-vdW-DF2 missed our pass mark (0.2 eV and 25%, with differences under 50% off and 85% right in sign). Trends between faces are barely tested. No measured case had a halogen, a precursor or a large ligand, or was on Mo or a compound.", "That check is of clean faces. Among spectators only two values were checked, water's binding among O on Ru and CO's barrier to burning among O on Rh (with 0.44 of a layer, against the measured 0.5), and the mean absolute error was 0.18 eV (20% of the mean size) in rev-vdW-DF2, 0.33 (37%) in r²SCAN+rVV10, 0.18 (21%) in optB88-vdW and 0.27 (30%) in RPBE. These are too few for a pass.", "A lower arrangement may exist. A fragment that is no step's reactant has seldom had such a start.", "Of 161 random states and tops on covered faces, a search twice as long from another seed found one lower by over 0.1 eV for 29 (18%), by 1.12 eV at most, and only a higher one for 25. It found one for 1 of the 2 that had none.", "In 14 random cases with no spin in the narrower cells, VASP's r²SCAN+rVV10 gave the saddles' heights over their two ends within 0.008 eV of this program's on average (1.0% of their mean size), and 0.04 eV at worst."], "search": "The learned potential PET-MAD relaxed 66 starts, and then 32 changes to the lowest. Some were set aside, as a spectator broke up (4 starts); it bonded to a spectator (2 starts). Another learned potential relaxed the lowest again. DFT relaxed 4 of the proposed structures.", "reaction": "H2O(g) → O* + H2(g)", "its_energy_eV": {"covered": {"rev-vdW-DF2": 0.02, "r²SCAN+rVV10": 0.03, "optB88-vdW": -0.05, "RPBE": 0.29, "range": "0.34 eV, of values near zero (0.08 eV without RPBE)", "signs": "differ, but only by RPBE's"}, "clean": {"rev-vdW-DF2": 0.09, "r²SCAN+rVV10": 0.11, "optB88-vdW": 0.03, "RPBE": 0.37}}, "rise_from_the_clean_face_eV": {"rev-vdW-DF2": -0.08, "r²SCAN+rVV10": -0.08, "optB88-vdW": -0.09, "RPBE": -0.08, "range": "0.01 eV, of values near zero (0.01 eV without RPBE)", "signs": "agree"}, "in_rev-vdW-DF2": {"bonded": "O to 2 Rh", "bonded_on_the_clean_face": "O to 2 Rh", "bonds_to_the_slab_Å": {"O1–Rh(s)": [1.88, 1.89]}, "bader_charge_e": -0.74, "work_function_eV": {"the_layer_alone": 4.18, "with_it": 4.31}, "wavenumbers_cm-1": "130 440 539", "to_the_nearest_spectators_Å": ["O1–H(l) 3.84", "O1–H(l) 4.13", "O1–H(l) 5.11"], "structure_Å": "O1 0.00 0.00 1.32; Rh(s) -0.50 1.29 0.04; Rh(s) 0.05 -1.39 0.05; H(l) -2.50 2.82 2.08; H(l) 2.62 3.16 1.78; H(l) 3.75 -3.46 1.62"}, "notes": ["Some of the clean face's values are from a cell of another width."], "run_times": ["a search for a fragment's layers with the learned potential PET-MAD (220 atoms): 8,551 s on 16 vCPUs (AMD EPYC).", "anneals by molecular dynamics, and relaxations with a learned potential, and not DFT (150 atoms): 144 s on one shared H100.", "relaxations with a learned potential, and not DFT, 2 runs (150 to 151 atoms): 2 s each on one shared H100.", "rev-vdW-DF2 relaxation of a slab in our DFT code, 8 runs (150 to 151 atoms): 200 to 1,028 s each on 16 vCPUs (AMD EPYC, Intel Xeon).", "rev-vdW-DF2 single point on a slab in our DFT code, with a search for lower electronic states, 4 runs (150 to 151 atoms): 117 to 807 s each on 16 vCPUs (AMD EPYC, Intel Xeon).", "a search for a fragment's poses with the learned potential PET-MAD (121 atoms): 64 s on 16 vCPUs (Intel Xeon).", "a search for a fragment's poses among spectators with the learned potential PET-MAD (151 atoms): 439 s on 16 vCPUs (AMD EPYC).", "r²SCAN+rVV10 single point on a slab in our DFT code, with a search for lower electronic states, 2 runs (150 to 151 atoms): 335 to 364 s each on 16 vCPUs (AMD EPYC).", "optB88-vdW single point on a slab in our DFT code, with a search for lower electronic states, 2 runs (150 to 151 atoms): 91 to 198 s each on 16 vCPUs (AMD EPYC, Intel Xeon).", "RPBE single point on a slab in our DFT code, with a search for lower electronic states, 2 runs (150 to 151 atoms): 78 to 86 s each on 16 vCPUs (AMD EPYC, Intel Xeon).", "rev-vdW-DF2 force constants of an adsorbate by finite differences in our DFT code (151 atoms): 305 s on 16 vCPUs (AMD EPYC)."]}